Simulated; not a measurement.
{"formula": "C13H8N2O5", "space_group": "Fdd2", "property": "band gap", "method": {"name": "HSE06, without phonons or spin–orbit coupling, but for the values that name the coupling", "program": "dft", "known_error": ""}, "notes": ["Coordinates of k are in the reciprocal axes of the conventional cell."], "structure": {"cell": {"a": 12.626, "b": 30.097, "c": 6.008}, "sites": [["C", "8a", 0, 0, 0], ["C", "16b", -0.0038, 0.1833, 0.5656], ["C", "16b", 0.0287, 0.1694, 0.3557], ["C", "16b", 0.0471, 0.2167, 0.6827], ["C", "16b", 0.0841, 0.4753, 0.6218], ["C", "16b", 0.118, 0.4881, 0.8337], ["C", "16b", 0.1144, 0.1906, 0.26], ["H", "16b", -0.0116, 0.1425, 0.2713], ["H", "16b", 0.0204, 0.2258, 0.8472], ["H", "16b", 0.0806, 0.0154, 0.4202], ["H", "16b", 0.1079, 0.4307, 0.3467], ["O", "8a", 0, 0, 0.7961], ["O", "16b", 0.1144, 0.3297, 0.365], ["O", "16b", 0.1052, 0.1155, 0.8094], ["N", "16b", 0.0938, 0.3389, 0.1709]], "relaxed_in": "r²SCAN+rVV10", "starting_structure": "a measured one from the Crystallography Open Database"}, "values": {"band_gap_eV": 3.42, "gap_type": "indirect", "valence_top_at": "zone-boundary point k = (1, 1, 0)", "conduction_bottom_at": "Γ", "least_direct_gap_eV": 3.53, "least_direct_gap_at": "Γ", "band_gap_with_spin_orbit_eV": 3.42}, "ground_state": {"method": "r²SCAN+rVV10", "program": "dft", "energy_above_hull_meV_per_atom": 473, "band_gap_eV": 2.4, "magnetic_order": "none"}, "notes_on_the_results": {"notes": ["Spin–orbit coupling doesn't change the gap in r²SCAN on this structure, and so is taken not to change HSE06's.", "The remaining notes are on the crystal's structure and ground state.", "Its volume ends 6% smaller than in the measured structure from which it began. The calculation leaves out thermal and zero-point expansion."]}, "run_times": {"this_property": ["HSE06 single point with band energies (56 atoms, 24 k-points, bands at 1 k-point): 59 s on 32 vCPUs (Intel Xeon).", "r²SCAN single point (56 atoms, 20 k-points): 42 s on 4 vCPUs (Intel Xeon).", "r²SCAN single point (56 atoms, 80 k-points): 32 s on 16 vCPUs (Intel Xeon).", "r²SCAN single point with band energies, 2 runs (56 atoms, 20 k-points): 20 s (bands at 11 k-points) and 37 s (bands at 33 k-points) on 16 vCPUs (Intel Xeon).", "r²SCAN+SOC single point with band energies (56 atoms, 20 k-points, with a search for the band edges over many further k-points): 2.5 min on 16 vCPUs (Intel Xeon).", "Together these used 99 vCPU-minutes.", "Of these, the runs added for a study of the band edges with spin–orbit coupling (methods run: r²SCAN, r²SCAN+SOC) used 67 vCPU-minutes.", "A calculation may also rest on runs that weren't added for it."]}}